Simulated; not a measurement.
{"formula": "Zn2MnSe3", "space_group": "Cc", "property": "altermagnetism and spin splitting", "method": {"name": "r²SCAN", "program": "dft", "known_error": "Its classing of a given order agreed with a second analysis for all 137 antiferromagnets in our tests, so it is as sure as the calculated order and structure."}, "notes": ["The remaining notes are on the crystal's structure and ground state.", "r²SCAN can choose the wrong magnetic order, or give one to a crystal that really has none."], "caution": "The crystal's structure or ground state is in some doubt; see the notes after the results.", "values": {"is_altermagnet": false, "largest_spin_moment_within_a_sphere_μB": 4.26, "best_other_order_less_best_altermagnet_meV_per_magnetic_atom": -1.8}, "structure": {"cell": {"a": 7.024, "b": 12.175, "c": 6.989, "beta": 109.31}, "sites": [["Zn", "4a", -0.0001, 0.0835, -0.0004], ["Zn", "4a", 0, 0.2474, 0.5], ["Mn", "4a", 0.0007, 0.4165, 0.9994], ["Se", "4a", 0.1184, 0.0822, 0.3721], ["Se", "4a", 0.1285, 0.2461, 0.8731], ["Se", "4a", 0.1297, 0.412, 0.3807]], "relaxed_in": "r²SCAN", "starting_structure": "a calculated one from the Alexandria database"}, "ground_state": {"method": "r²SCAN", "program": "dft", "energy_above_hull_meV_per_atom": 10, "magnetic_order": "antiferromagnetic"}, "notes_on_the_results": {"notes": ["In the calculated order, spins are opposed in all of the Mn–Mn pairs at 4.04 Å and in half at 5.73 Å. The real crystal's pattern can be another.", "It isn't an altermagnet, since a translation takes one spin's atoms to the other's, which makes the two spins' bands the same at every k-point. Of the orders that were searched, the best altermagnet lies 1.8 meV per Mn higher. That compares the best order of each sort on the structure and k-points of the search's rougher runs, and so leaves out what each gains by relaxing.", "The remaining notes are on the crystal's structure and ground state.", "Without a U, the gap in r²SCAN of a compound with moments on an open d shell can be several times too narrow."]}}